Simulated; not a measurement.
{"formula": "Cs2U2O7", "space_group": "C2/m", "property": "electric field gradients and quadrupole couplings", "method": {"name": "r²SCAN", "program": "dft", "known_error": "In our tests on 74 crystals, 83 quadrupole couplings of various elements lay typically 10% from the measured ones, and within 25% four times in five, though small ones can be far off."}, "notes": ["The gradients are for atoms at rest. Vzz is the tensor's principal value of largest size. A coupling is the size of eQVzz/h, for the isotope's tabulated quadrupole moment Q (Stone, IAEA, INDC(NDS)-0833, 2021). A site's number counts its element's sites in the structure's order. The gradients are calculated with harder PAW data than usual, which can change the gradients at elements other than U by about a tenth.", "Spin–orbit coupling is left out, which can move the gradients at and beside U. In our tests it moved some heavy elements' by next to nothing, and Bi's in Bi₂Se₃ by over half.", "The remaining notes are on the crystal's structure and ground state.", "Where empty 5f levels set the gap, that in r²SCAN can be far narrower than a hybrid functional's, and we haven't tested it against measurement.", "With spin–orbit coupling a gap in r²SCAN is usually too narrow, so it needn't be nearer the real one than the gap without."], "structure": {"cell": {"a": 14.574, "b": 4.338, "c": 7.552, "beta": 113.6}, "sites": [["Cs", "4i", 0.3977, 0, 0.5846], ["U", "4i", 0.1473, 0, 0.9917], ["O", "2a", 0, 0, 0], ["O", "4i", 0.089, 0, 0.7241], ["O", "4i", 0.1997, 0, 0.2591], ["O", "4i", 0.3094, 0, 0.0044]], "relaxed_in": "r²SCAN", "starting_structure": "a calculated one from the Materials Project"}, "values": {"sites": {"Cs": {"Vzz_1e21_V_per_m2": 2.54, "asymmetry": 0.39, "isotope": "133Cs", "quadrupole_coupling_size_MHz": 0.211, "highest_NQR_line_MHz": 0.044}, "U": {"Vzz_1e21_V_per_m2": 58.8, "asymmetry": 0.26, "Vzz_axis": "towards a neighbouring O"}, "O1": {"Vzz_1e21_V_per_m2": -4.32, "asymmetry": 0.4, "isotope": "17O", "quadrupole_coupling_size_MHz": 2.67, "highest_NQR_line_MHz": 0.779}, "O2": {"Vzz_1e21_V_per_m2": 1.36, "asymmetry": 0.51, "isotope": "17O", "quadrupole_coupling_size_MHz": 0.843, "highest_NQR_line_MHz": 0.241}, "O3": {"Vzz_1e21_V_per_m2": 1.57, "asymmetry": 0.52, "isotope": "17O", "quadrupole_coupling_size_MHz": 0.974, "highest_NQR_line_MHz": 0.279}, "O4": {"Vzz_1e21_V_per_m2": -4.76, "asymmetry": 0.42, "isotope": "17O", "quadrupole_coupling_size_MHz": 2.95, "highest_NQR_line_MHz": 0.856}}}, "ground_state": {"method": "r²SCAN", "program": "dft", "energy_above_hull_meV_per_atom": 7, "magnetic_order": "none"}, "notes_on_the_results": {"notes": ["The remaining notes are on the crystal's structure and ground state.", "The crystal lies 7 meV per atom above another structure of this formula, one built by analogy with a form of Ba₂U₂O₇, in space group Imma."]}, "run_times": {"this_property": ["r²SCAN single point with electric field gradients (11 atoms, 200 k-points, 800 eV cutoff): 75 s on 4 vCPUs (AMD EPYC)."]}}